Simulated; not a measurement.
{"what": "Modifying a surface, as before an etch: added S, on a rearranged form of bare C54-TiSi₂(001)", "coverage": "6 S atoms in the cell, which is 3.8 per nm², or 3/4 for each (1×1) cell of the unreconstructed face", "series": "The coverage changes, through 1, 6, 8, 12, 18 and 24 in the cell.", "method": "Plane-wave PAW DFT in our DFT code, with a smooth cutoff centred on 570 eV, a Γ-centred 3×3 mesh, a dipole correction, and Gaussian smearing of 0.2 eV, extrapolated to zero. Slabs and gases were relaxed in r²SCAN+rVV10. RPBE and rev-vdW-DF2 are single points on the r²SCAN+rVV10 structures and lattice, and of those only rev-vdW-DF2 has dispersion. The cell keeps the untreated lattice, so a modified layer can be strained. Energies have no zero-point, thermal or spin–orbit terms, and none is a barrier. Each slab's energy had a search for lower electronic states, spin-polarised ones included. Each gas is the lowest of a few shapes, in each functional's own lowest spin, which needn't be the measured ground state.", "starting_surface": "Ti₃₂Si₆₄, over 156.7 Å². The slab was cut from the bulk crystal, with 4 atomic layers. The lowest 2 are held at the bulk's places. This four-layer slab takes a slight (2×1) distortion, which is calculated and not a measured one. All that, and any count in its name, describes the surface as it was first made. A further search with nothing added, on learned potentials and then in DFT, found a rearranged form, which is the start here. Its energy against the first, in eV a cell, is -1.05 in r²SCAN+rVV10, -0.67 in RPBE and -0.69 in rev-vdW-DF2. Back bonds broken: 12 Si–Ti and 5 Si–Si. New ones: 1 Ti–Ti, 6 Si–Si and 7 Si–Ti. Atoms other than H, N, O, S and halogens that lie over 1.2 Å from the first places that they best match: 5 Si (up to 3.8 Å; 1 lifted, by up to 1.5) and 2 Ti (up to 3.9 Å). Its top, from which heights count, lies 1.5 Å above the first form's. A real surface needn't have this form.", "search": "Basin hopping with short anneals, on the learned potentials PET-MAD-XS and PET-MAD-S (1.6), which have no spin, tried 5,771 structures, with the added atoms on the surface, in its bonds and beneath it. From the lowest, 200 more were tried on another learned potential. The lowest from a search that began on the surface as it was first made was a start and a candidate too. The lowest structures at a neighbouring coverage (after a further search) and with other added elements were also tried here, first on a learned potential. The surface's own atoms could move, but none was added or lost. A structure didn't count if a molecule had come off, if two like added atoms had bonded, if one lay among the held atoms, or if it stood over 6 Å above the starting top. DFT calculated 22 of them and relaxed 20, with PET-MAD-S choosing the optimiser's steps. DFT ranked them without spin, apart from the few that had a search for lower states, and then tried 19 of the others again with spin. The lowest in this cell needn't be the real surface's form, nor one that it can reach.", "known_errors": "This surface's values haven't been checked against measurements. On elemental metals, r²SCAN+rVV10 overbound 14 measured adatoms by a mean 12% of their bonds (0.41 eV), and RPBE erred by 5%. Against nine measured enthalpies of reactions among main-group gases, the bare electronic energies were off by a mean 2% (0.16 eV) in r²SCAN+rVV10, 8% in RPBE, 5% in rev-vdW-DF2 and 2% in HSE06. Against four of tungsten's fluorides, which also lack spin–orbit coupling, r²SCAN+rVV10 overbound by a mean 7% (0.9 eV). Removal energies haven't been checked against measurements, and aren't etch rates. They can jump by several eV between coverages, with how well the hole heals. Of about 1,600 whose remaining atoms another calculation also reached, a fifth were over 10% lower with the rest in its lowest known form. RPBE's removal energies can be far below the others'. In one test each on Si, TiN and HfO₂, relaxing the slabs in RPBE at its own volume raised them by 1, 5 and 19% (up to 0.65 eV), which closed under a fifth of that difference. A second search, twice as hard and from another seed, ended over 0.05 eV a cell above or below the first in 3 of 78 plain overlayers, and in 33 of 76 rebuilt layers. Those 33 differed by a median 3% of the mean reaction energy (0.04 eV), and four by over 10%. On the same structures and one k-point, VASP differed from our DFT code by a mean 0.7% in both 173 reaction energies (0.01 eV) and 100 removal energies (0.03 eV). Lower structures can still have been missed. A rebuilt layer's shift of levels depends on the structure that its search ended in, which all the methods share. In 76 such layers a second search moved it by a mean 22% (0.24 eV) in r²SCAN+rVV10, and by up to 2 eV, with a change of sign. It moved 78 plain overlayers' shifts by a mean 4%, and seven of those by 0.05 to 0.5 eV.", "lowest_structure_in_r²SCAN+rVV10": "Back bonds broken in the cell: 19. Added atoms that lie beneath a neighbour: 0. Atoms other than H, N, O, S and halogens that lie over 1.2 Å from the starting places that they best match: 2 Si (up to 4.0 Å) and 2 Ti (up to 4.0 Å). New bonds among the surface's own atoms: 8 Si–Ti and 8 Si–Si. These changes count from the rearranged start. Of the back bonds of the surface as it was first made it breaks fewer (10), so some may only undo that rearrangement.", "reaction_energies_eV (negative is downhill)": [{"reaction": "1/2 S₂(g) → S(surface)", "mean_from_the_starting_surface": {"r²SCAN+rVV10": -2.86, "RPBE": -2.27, "rev-vdW-DF2": -2.75}, "methods_on_its_sign": "they agree", "mean_from_1_to_6_in_the_cell": {"r²SCAN+rVV10": -2.83, "RPBE": -2.25, "rev-vdW-DF2": -2.73}}, {"reaction": "S(g) → S(surface)", "mean_from_the_starting_surface": {"r²SCAN+rVV10": -5.29, "RPBE": -4.61, "rev-vdW-DF2": -5.21}, "methods_on_its_sign": "they agree"}, {"reaction": "H₂S(g) → S(surface) + H₂(g)", "mean_from_the_starting_surface": {"r²SCAN+rVV10": -2.04, "RPBE": -1.5, "rev-vdW-DF2": -1.98}, "methods_on_its_sign": "they agree"}], "taking_off_an_atom": {"about": "The energy to take one atom of the surface into the gas, alone or with ligands from within 5 Å. PET-MAD-S ranked up to 12 unlike atoms that have enough within that reach, mostly with only their own and the nearest others, and DFT relaxed what the easiest of those left behind. That had no further search, so each value is an upper bound on its reaction's energy in this cell. A lone atom was taken from a modified site. Bonds and moves are net changes, since a like atom can drop into the hole. Only these products were tried.", "from_this_surface": [{"leaves_as": "Ti(g)", "its_unpaired_electrons_in_r²SCAN+rVV10": 4, "energy_eV": {"r²SCAN+rVV10": 6.38, "RPBE": 6.06, "rev-vdW-DF2": 6.72}, "methods_on_the_sign": "they agree", "bonds_cut": {"Si–Ti": 7, "Ti–S": 2}, "atoms_tried": 4, "largest_move_of_the_rest_Å": 0.38}, {"leaves_as": "SiS(g)", "its_unpaired_electrons_in_r²SCAN+rVV10": 0, "energy_eV": {"r²SCAN+rVV10": 4.48, "RPBE": 3.39, "rev-vdW-DF2": 4.12}, "methods_on_the_sign": "they agree", "bonds_cut": {"Si–Ti": 4, "Si–Si": 3, "Ti–S": 2, "Si–S": 2}, "net_bonds_gained_by_the_rest": {"Si–Si": 1, "Si–S": -1}, "its_ligands": "It had none of its 1 ligand, and took 1 from other atoms.", "atoms_tried": 11, "largest_move_of_the_rest_Å": 1.23}], "from_the_starting_surface": [{"leaves_as": "Ti(g)", "its_unpaired_electrons_in_r²SCAN+rVV10": 4, "energy_eV": {"r²SCAN+rVV10": 6.74, "RPBE": 6.46, "rev-vdW-DF2": 7.1}, "methods_on_the_sign": "they agree", "bonds_cut": {"Ti–Ti": 1, "Si–Ti": 6}, "atoms_tried": 8, "largest_move_of_the_rest_Å": 0.59}]}, "the_modified_layer": {"about": "All in r²SCAN+rVV10, as means over each group. For the surface's own atoms, two numbers are the values before and after the modification. Bonds are judged by distance. A back bond joins two of the starting surface's atoms, other than H and terminal groups, and counts as broken once it's 25% longer or another atom has gone into it. ICOHP (more negative for a stronger covalent bond, and not a bond energy) and the bond order ICOBI come from our DFT code's own, still provisional projection, and compare only between bonds of the same elements. Bader's charges are left out where their basins are in doubt. Löwdin's depend on the projection, and show only trends.", "added_atoms": [{"atoms": "6 S, bonded to 2 Si and 2 Ti", "height_over_those_Å": 1.49, "Bader_charge_e": -1.35, "Löwdin_charge_e": -0.25, "S–Ti": {"length_Å": 2.759, "range_Å": [2.71, 2.81], "ICOHP_eV": -1.3, "ICOBI": 0.27}, "S–Si": {"length_Å": 2.242, "range_Å": [2.22, 2.3], "ICOHP_eV": -5.08, "ICOBI": 0.69}}], "lowest_and_highest_added_atom_over_the_starting_top_Å": [-0.18, 0.16], "mean_distance_to_the_nearest_like_added_atom_Å": {"S": 4.2}, "the_surface's_atoms": [{"atoms": "12 Si, bonded to 1 S of the added atoms", "rise_Å": -0.28, "Bader_charge_e": [-0.63, 0.01], "change_of_Löwdin_charge_e": 0.25, "back_bonds_an_atom": {"before": 5.6, "kept": 4.1, "broken": 1.5, "new": {"Ti": 0.8, "Si": 0.9}}, "kept_back_bonds": {"to": "Si, Ti", "length_Å": [2.569, 2.579], "ICOHP_eV": [-2.76, -2.39], "ICOBI": [0.469, 0.385]}}, {"atoms": "4 Ti, bonded to 1 S of the added atoms", "rise_Å": 0.03, "Bader_charge_e": [1.22, 1.25], "change_of_Löwdin_charge_e": -0.04, "back_bonds_an_atom": {"before": 7.2, "kept": 5.0, "broken": 2.2, "new": {"Si": 1.8}}, "kept_back_bonds": {"to": "Si, Ti", "length_Å": [2.645, 2.692], "ICOHP_eV": [-1.87, -1.7], "ICOBI": [0.406, 0.363]}}, {"atoms": "4 Ti, bonded to 2 S of the added atoms", "rise_Å": -0.01, "Bader_charge_e": [1.27, 1.29], "change_of_Löwdin_charge_e": -0.02, "back_bonds_an_atom": {"before": 6.2, "kept": 5.0, "broken": 1.2, "new": {"Si": 1.5}}, "kept_back_bonds": {"to": "Si", "length_Å": [2.607, 2.627], "ICOHP_eV": [-1.95, -1.72], "ICOBI": [0.413, 0.354]}}], "broken_back_bonds_in_the_cell": 19}, "levels_eV": {"work_function_before_and_after": {"r²SCAN+rVV10": [4.5, 4.26], "RPBE": [4.3, 4.08], "rev-vdW-DF2": [4.58, 4.41]}, "its_change": {"r²SCAN+rVV10": -0.24, "RPBE": -0.22, "rev-vdW-DF2": -0.18}}, "other_structures": {"others_that_r²SCAN+rVV10_relaxed_to_within_0.01_to_0.2_eV_a_cell": 7, "some_with_other_sites_or_bonds (which needn't be the next lowest)": [{"r²SCAN+rVV10_energy_above_this_one_eV_a_cell": 0.13, "added_atoms": "3 S bonded to 2 Si and 1 Ti; 3 S bonded to 2 Si and 2 Ti. Broken bonds of the surface's own: 16. New ones: 15."}]}, "structure": {"about": "Relaxed in r²SCAN+rVV10, in Cartesian Å, and without its 48 deepest atoms.", "cell": [[12.547, 0.0, 0.0], [-1.763, 12.492, 0.0], [0.0, 0.0, 26.0]], "added": ["S -0.88 6.25 10.13", "S 9.01 3.12 9.86", "S 1.77 9.37 9.86", "S 5.39 6.25 9.81", "S 8.48 11.72 9.80", "S 2.30 0.76 9.80"], "others": ["Si 4.90 11.29 8.51", "Si 5.88 1.20 8.51", "Ti 9.57 5.47 8.44", "Ti 1.21 7.02 8.44", "Si 8.65 8.01 8.43", "Si 2.14 4.48 8.43", "Ti 2.29 11.72 8.41", "Ti 8.49 0.77 8.41", "Si 11.45 0.46 8.40", "Ti 4.94 3.97 8.40", "Si -0.66 12.03 8.40", "Ti 5.84 8.52 8.40", "Ti 0.61 2.34 8.39", "Ti 10.18 10.15 8.39", "Si -0.33 4.85 8.39", "Si 11.12 7.64 8.39", "Si 7.36 3.18 8.36", "Si 3.42 9.31 8.36", "Si 10.64 2.95 8.36", "Si 0.15 9.54 8.36", "Si 3.56 1.87 8.33", "Si 7.22 10.62 8.33", "Si 7.05 6.15 8.29", "Si 3.74 6.35 8.29", "Si 9.88 4.13 6.31", "Si 0.90 8.36 6.31", "Ti -0.88 6.25 6.30", "Si 5.43 2.57 6.30", "Si 5.36 9.92 6.30", "Si 8.96 6.78 6.28", "Si 1.83 5.71 6.28", "Ti 8.10 9.38 6.28", "Ti 2.69 3.12 6.28", "Si 2.71 10.41 6.28", "Si 8.07 2.09 6.28", "Ti 7.18 4.67 6.28", "Ti 3.60 7.82 6.28", "Si 3.55 0.51 6.28", "Si 9.82 11.49 6.28", "Si 0.97 1.01 6.28", "Si 7.23 11.98 6.28", "Si 4.50 5.23 6.27", "Si 6.29 7.27 6.27", "Ti 0.04 10.93 6.26", "Ti 10.74 1.56 6.26", "Ti 6.27 0.00 6.24", "Si -0.01 3.61 6.24", "Si 10.79 8.89 6.24"]}, "run_times": ["r²SCAN+rVV10 relaxation of the starting surface in our DFT code, with other functionals' single points, 2 runs (96 atoms): 1,681 to 2,673 s each on 16 vCPUs (AMD EPYC, Intel Xeon).", "r²SCAN+rVV10 relaxations of a gas in our DFT code, with other functionals' single points, 6 runs (1 to 3 atoms): 29 to 671 s each on 8 vCPUs (AMD EPYC).", "r²SCAN+rVV10 relaxations with the treatment undone, in our DFT code (96 atoms): 329 s on 32 vCPUs (AMD EPYC).", "r²SCAN+rVV10 relaxations of the surfaces that products leave behind, in our DFT code, with other functionals' single points, 2 runs (95 to 100 atoms): 3,059 to 4,772 s each on 32 vCPUs (AMD EPYC, Intel Xeon).", "basin hopping on the learned potentials PET-MAD-XS and PET-MAD-S (1.6), 5 runs (102 atoms): 1,225 to 1,693 s each on 16 vCPUs (AMD EPYC, Intel Xeon).", "random changes to structures, with no calculation: 6 s on 4 vCPUs (AMD EPYC).", "relaxations with a learned potential, and not DFT, 2 runs (102 atoms): 2 to 18 s each on one shared H100.", "r²SCAN+rVV10 relaxations of a coverage's candidates in our DFT code, with other functionals' single points, 2 runs (102 atoms): 4,469 to 8,862 s each on 32 vCPUs (AMD EPYC)."]}